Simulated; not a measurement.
{"step": "HfI2* → HfI* + I*", "face": "HfSi(210)", "about": "Part of a network of reactions for the thermal atomic layer deposition of HfSi on itself. The slab was cut from the crystal at rev-vdW-DF2's lattice (a = 6.878, b = 3.778, c = 5.234 Å), and is 6.0 Å thick, with its lowest 42% of atoms held and Si outermost. In rev-vdW-DF2 it had the lowest surface energy of 39 endings of 9 low-index faces that aren't polar, each in its smallest cell, at chemical potentials midway between those of the film's equilibria with its two neighbouring solids. In rev-vdW-DF2's tests of this slab with Cl, CO and an adatom, a finer k-mesh than the energies' moved an energy of adsorption by up to 0.004 eV (0.2%), a wider cell (where the site was the same) by 0.009 eV (0.5%), and more held layers by 0.07 eV (4.1%), where the percentages are of those energies' mean size.", "method": "Plane-wave PAW DFT in our DFT code. rev-vdW-DF2 made the structures and vibrations, from starts that learned potentials proposed, and r²SCAN+rVV10, optB88-vdW and RPBE are single points on those structures. optB88-vdW is close kin to rev-vdW-DF2, so their agreement shows little, and RPBE has no dispersion, so it binds large fragments too weakly. A star marks what is adsorbed. Each fragment is alone in its cell on a clean face, where a film that grows is crowded and rough. Energies are electronic, with no zero-point energy unless they say so. The slab is Hf24Si24, with its lowest 20 atoms held, in a cell of 1.07 nm² by 22.5 Å, with a dipole correction. Its k-mesh is 2×2 shifted for structures and 3×3 for energies, which are extrapolated from a Gaussian smearing of 0.2 eV. Each energy had a search for lower electronic states. rev-vdW-DF2's also tested for a magnet, and the other methods have spin only where it found one. Wavenumbers are with the slab held still, so by the reduced mass the stretch of a bond to one of its atoms is too low, by up to about half where that atom is much the lighter. Reactants and products are each at their lowest found, and apart, from runs that aren't among those timed here. Atoms count as bonded within 1.22 times the sum of their covalent radii plus 0.1 Å, and hollows of different stacking aren't told apart.", "search": "The learned potential PET-MAD began 18 scans and 40 guesses with the bonds half made, and refined the lowest, which it also tried at 24 other places. Another learned potential climbed from 32 copies of the lowest tops. DFT tried 4 of the lowest paths, and a lower one may exist. Moves between sites and conformers are taken to be faster than the step. One calculator jumped between all these structures, which is the likely cause of any warning on its trajectory's energy.", "known_errors": ["Against 15 barriers of small molecules on Ru, Rh, Ir and NiAl, derived from measurements (three are those of functionals that match molecular beams, one of them RPBE), the mean absolute error was 0.41 eV (46% of the mean size) in rev-vdW-DF2, 0.50 (55%) in r²SCAN+rVV10, 0.35 (39%) in optB88-vdW and 0.16 (18%) in RPBE. On average rev-vdW-DF2 put the 7 from the gas 0.56 eV (77%) too low, the 5 splittings on the surface 0.29 eV (31%) too low and the 3 recombinations 0.28 eV (22%) too high. In rev-vdW-DF2, 29 differences between them of over 0.2 eV (0.87 on average) were 58% off, and 86% had the right sign. So rev-vdW-DF2 missed our pass mark (0.2 eV and 25%, with differences under 50% off and 85% right in sign). RPBE met it. Trends between faces are barely tested. No measured case had a halogen, a precursor or a large ligand, or was on Mo or a silicide.", "In all 26 whole reactions that were checked against tabulated enthalpies (of metal halides, carbonyls and RuO₄), all four methods put the way from the gaseous precursor to the film too far uphill, by a mean 1.6 to 1.9 eV a molecule (47% to 57% of the mean size). Their spread doesn't show this error, and how it's shared among the steps is unknown.", "A random 162 steps were searched again on PET-MAD alone, about three times as hard and from another seed. In rev-vdW-DF2 its top was over 0.1 eV lower (about 14% of a typical barrier) in 24, and that much higher in 11. Only 10 of the lower ones were converged saddles that lead to the products, and those were at most 0.5 eV lower.", "As a test of the program alone, VASP made r²SCAN+rVV10 single points on the same structures for 1099 steps of smaller fragments without spin. Its barriers differed from our DFT code's by a mean 0.004 eV (0.6% of their mean size), and by at most 0.03."], "outcome": "The top is a saddle that was converged on DFT's forces, with a negative curvature along its mode. DFT relaxations from its two sides gave the structures before and after it. Those could stop at 0.05 eV/Å, so either may be a shelf and no true minimum.", "top_above_the_reactants_eV": {"rev-vdW-DF2": 0.93, "r²SCAN+rVV10": 1.07, "optB88-vdW": 0.92, "RPBE": 0.96, "range": "0.15 eV, 15% of their mean size (0.15 eV without RPBE)"}, "reaction_energy_eV": {"rev-vdW-DF2": 1.01, "r²SCAN+rVV10": 1.16, "optB88-vdW": 0.98, "RPBE": 0.95, "range": "0.21 eV, 20% of their mean size (0.18 eV without RPBE)", "signs": "agree"}, "rates": {"about": "By transition-state theory, at kT/h over the highest in free energy of the top and the two sides, with no tunnelling, diffusion or count of equivalent paths. Where two fragments meet, a constant is per site, and is to be multiplied by both coverages. The adsorbate's atoms vibrate harmonically on a rigid slab, with imaginary modes and those under 50 cm⁻¹ raised to that, which understates the entropy of what is loosely bound.", "°C": [200, 300, 400], "forward": {"rev-vdW-DF2_zero_point_change_to_the_top_eV": -0.01, "rev-vdW-DF2_prefactor_over_the_top_at_300_°C_per_s": "2.4e+12", "log10_rate_constant_per_s": {"rev-vdW-DF2": [2.4, 4.3, 5.5], "r²SCAN+rVV10": [0.8, 3.0, 4.5], "optB88-vdW": [2.7, 4.4, 5.6], "RPBE": [2.2, 4.0, 5.2], "range": [1.9, 1.4, 1.1], "range_without_RPBE": [1.9, 1.4, 1.1]}}, "backward": {"rev-vdW-DF2_zero_point_change_to_the_top_eV": 0.0, "rev-vdW-DF2_prefactor_over_the_top_at_300_°C_per_s": "1.7e+12", "log10_rate_constant_per_s": {"rev-vdW-DF2": [13.0, 13.0, 12.9], "r²SCAN+rVV10": [13.0, 13.1, 13.0], "optB88-vdW": [13.0, 12.8, 12.8], "RPBE": [12.1, 12.2, 12.2], "range": [0.9, 0.9, 0.8], "range_without_RPBE": [0.0, 0.3, 0.2]}}}, "in_rev-vdW-DF2": {"apart": {"HfI2*": "Hf to 3 Hf and 2 Si; I to 1 Hf (×2)", "HfI*": "Hf to 4 Hf and 2 Si; I to 1 Hf", "I*": "I to 1 Hf"}, "along_the_path": {"before": {"eV_against_the_top_on_the_structures_mesh": -0.23, "parting_Hf1–I2_Å": 2.99, "bonded": "Hf to 4 Hf and 2 Si; I to 1 Hf (×2)"}, "top": {"eV_against_the_top_on_the_structures_mesh": 0.0, "parting_Hf1–I2_Å": 4.23, "bonded": "Hf to 4 Hf and 2 Si; I to 1 Hf (×2)"}, "after": {"eV_against_the_top_on_the_structures_mesh": -0.09, "parting_Hf1–I2_Å": 4.88, "bonded": "Hf to 4 Hf and 2 Si; I to 1 Hf (×2)"}}, "at_the_top": {"bonds_to_the_slab_Å": {"Hf1–Si(s)": [2.5, 2.73], "Hf1–Hf(s)": [3.11, 3.14, 3.25, 3.67], "I2–Hf(s)": [2.88], "I3–Hf(s)": [3.09]}, "own_bonds_Å": {"Hf1–I3": 2.81}, "bader_charge_e": -0.18, "bader_charges_e": {"Hf1": 0.92, "I2": -0.54, "I3": -0.56}, "work_function_eV": {"clean": 4.4, "with_it": 4.46}, "d_band_centre_of_the_bonded_atoms_when_clean_eV": 1.41, "largest_move_of_a_slab_atom_Å": 0.42, "wavenumbers_cm-1": "24i 35 36 46 59 75 108 130 169", "structure_Å": "Hf1 0.00 0.00 1.36; I2 -3.67 -1.88 2.32; I3 -0.88 2.26 2.76; Si(s) -0.30 0.01 -1.13; Hf(s) -2.95 0.02 -0.81; Hf(s) 2.10 1.20 -0.81; Hf(s) 1.55 -2.01 -0.45; Hf(s) -0.83 2.52 -0.32; Si(s) -1.11 -2.09 0.00; Hf(s) -3.62 -3.19 -0.25"}}, "notes": ["In rev-vdW-DF2, r²SCAN+rVV10, optB88-vdW the top lies below the reactants or the products, so the barrier is only the rise to the higher of those."], "run_times": ["a search for a fragment's poses with the learned potential PET-MAD (51 atoms): 426 s on 16 vCPUs (Intel Xeon).", "a search for a step's saddles with the learned potential PET-MAD (51 atoms): 584 s on 16 vCPUs (AMD EPYC).", "rev-vdW-DF2 search for a saddle and its ends in our DFT code, with the learned potential PET-MAD choosing the steps, 2 runs (51 atoms): 199 to 780 s each on 16 vCPUs (AMD EPYC).", "rev-vdW-DF2 relaxation of a slab in our DFT code (48 atoms): 69 s on 16 vCPUs (Intel Xeon).", "rev-vdW-DF2 single point on a slab in our DFT code, with a search for lower electronic states, 3 runs (48 to 51 atoms): 25 to 248 s each on 16 vCPUs (AMD EPYC, Intel Xeon).", "r²SCAN+rVV10 single point on a slab in our DFT code, with a search for lower electronic states, 2 runs (48 to 51 atoms): 90 to 127 s each on 16 vCPUs (AMD EPYC).", "optB88-vdW single point on a slab in our DFT code, with a search for lower electronic states, 2 runs (48 to 51 atoms): 48 to 50 s each on 16 vCPUs (AMD EPYC).", "RPBE single point on a slab in our DFT code, with a search for lower electronic states, 2 runs (48 to 51 atoms): 24 to 29 s each on 16 vCPUs (AMD EPYC).", "searches for saddles and their ends with a learned potential, and not DFT (51 atoms): 27 s on one shared H100.", "rev-vdW-DF2 force constants of an adsorbate by finite differences in our DFT code (51 atoms): 560 s on 16 vCPUs (Intel Xeon)."]}